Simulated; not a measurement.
{"step": "SiClCH3* → CH3* + SiCl*", "face": "TiSi(210)", "about": "Part of a network of reactions for the thermal atomic layer deposition of TiSi on itself. The slab was cut from the crystal at rev-vdW-DF2's lattice (a = 6.520, b = 3.632, c = 4.994 Å), and is 8.2 Å thick, with its lowest 56% of atoms held and Si outermost. In rev-vdW-DF2 it had the lowest surface energy of 38 endings of 9 low-index faces that aren't polar, each in its smallest cell, at chemical potentials midway between those of the film's equilibria with its two neighbouring solids. In rev-vdW-DF2's tests of this slab with Cl, CO and an adatom, a finer k-mesh than the energies' moved an energy of adsorption by up to 0.005 eV (0.3%), a wider cell (where the site was the same) by 0.006 eV (0.4%), and more held layers by 0.03 eV (1.6%), where the percentages are of those energies' mean size.", "method": "Plane-wave PAW DFT in our DFT code. rev-vdW-DF2 made the structures and vibrations, from starts that learned potentials proposed, and r²SCAN+rVV10, optB88-vdW and RPBE are single points on those structures. optB88-vdW is close kin to rev-vdW-DF2, so their agreement shows little, and RPBE has no dispersion, so it binds large fragments too weakly. A star marks what is adsorbed. Each fragment is alone in its cell on a clean face, where a film that grows is crowded and rough. Energies are electronic, with no zero-point energy unless they say so. The slab is Ti32Si32, with its lowest 36 atoms held, in a cell of 0.97 nm² by 25 Å, with a dipole correction. Its k-mesh is 2×2 shifted for structures and 3×3 shifted for energies, which are extrapolated from a Gaussian smearing of 0.2 eV. Each energy had a search for lower electronic states. rev-vdW-DF2's also tested for a magnet, and the other methods have spin only where it found one. Wavenumbers are with the slab held still, so by the reduced mass the stretch of a bond to one of its atoms is too low, by up to about half where that atom is much the lighter. Reactants and products are each at their lowest found, and apart, from runs that aren't among those timed here. Atoms count as bonded within 1.22 times the sum of their covalent radii plus 0.1 Å, and hollows of different stacking aren't told apart.", "search": "The learned potential PET-MAD began 18 scans and 40 guesses with the bonds half made, and refined the lowest, which it also tried at 24 other places. Another learned potential climbed from 32 copies of the lowest tops. DFT tried 4 of the lowest paths, and a lower one may exist. Moves between sites and conformers are taken to be faster than the step. One calculator jumped between all these structures, which is the likely cause of any warning on its trajectory's energy.", "known_errors": ["Against 15 barriers of small molecules on Ru, Rh, Ir and NiAl, derived from measurements (three are those of functionals that match molecular beams, one of them RPBE), the mean absolute error was 0.41 eV (46% of the mean size) in rev-vdW-DF2, 0.50 (55%) in r²SCAN+rVV10, 0.35 (39%) in optB88-vdW and 0.16 (18%) in RPBE. On average rev-vdW-DF2 put the 7 from the gas 0.56 eV (77%) too low, the 5 splittings on the surface 0.29 eV (31%) too low and the 3 recombinations 0.28 eV (22%) too high. In rev-vdW-DF2, 29 differences between them of over 0.2 eV (0.87 on average) were 58% off, and 86% had the right sign. So rev-vdW-DF2 missed our pass mark (0.2 eV and 25%, with differences under 50% off and 85% right in sign). RPBE met it. Trends between faces are barely tested. No measured case had a halogen, a precursor or a large ligand, or was on Mo or a silicide.", "A random 162 steps were searched again on PET-MAD alone, about three times as hard and from another seed. In rev-vdW-DF2 its top was over 0.1 eV lower (about 14% of a typical barrier) in 24, and that much higher in 11. Only 10 of the lower ones were converged saddles that lead to the products, and those were at most 0.5 eV lower.", "As a test of the program alone, VASP made r²SCAN+rVV10 single points on the same structures for 1099 steps of smaller fragments without spin. Its barriers differed from our DFT code's by a mean 0.004 eV (0.6% of their mean size), and by at most 0.03."], "outcome": "The top is a saddle that was converged on DFT's forces, with a negative curvature along its mode. DFT relaxations from its two sides gave the structures before and after it. Those could stop at 0.05 eV/Å, so either may be a shelf and no true minimum.", "top_above_the_reactants_eV": {"rev-vdW-DF2": 1.24, "r²SCAN+rVV10": 1.45, "optB88-vdW": 1.23, "RPBE": 1.47, "range": "0.24 eV, 18% of their mean size (0.22 eV without RPBE)"}, "reaction_energy_eV": {"rev-vdW-DF2": 0.66, "r²SCAN+rVV10": 0.81, "optB88-vdW": 0.72, "RPBE": 0.96, "range": "0.30 eV, 38% of their mean size (0.15 eV without RPBE)", "signs": "agree"}, "rates": {"about": "By transition-state theory, at kT/h over the highest in free energy of the top and the two sides, with no tunnelling, diffusion or count of equivalent paths. Where two fragments meet, a constant is per site, and is to be multiplied by both coverages. The adsorbate's atoms vibrate harmonically on a rigid slab, with imaginary modes and those under 50 cm⁻¹ raised to that, which understates the entropy of what is loosely bound.", "°C": [200, 300, 400], "forward": {"rev-vdW-DF2_zero_point_change_to_the_top_eV": -0.09, "rev-vdW-DF2_prefactor_over_the_top_at_300_°C_per_s": "6.3e+12", "log10_rate_constant_per_s": {"rev-vdW-DF2": [0.5, 2.7, 4.2], "r²SCAN+rVV10": [-1.8, 0.8, 2.6], "optB88-vdW": [0.6, 2.8, 4.3], "RPBE": [-2.0, 0.7, 2.5], "range": [2.6, 2.1, 1.8], "range_without_RPBE": [2.4, 2.0, 1.7]}}, "backward": {"rev-vdW-DF2_zero_point_change_to_the_top_eV": -0.06, "rev-vdW-DF2_prefactor_over_the_top_at_300_°C_per_s": "2.9e+13", "log10_rate_constant_per_s": {"rev-vdW-DF2": [7.8, 8.9, 9.6], "r²SCAN+rVV10": [7.1, 8.3, 9.1], "optB88-vdW": [8.5, 9.4, 10.1], "RPBE": [8.6, 9.5, 10.2], "range": [1.5, 1.2, 1.1], "range_without_RPBE": [1.4, 1.1, 1.0]}}}, "in_rev-vdW-DF2": {"apart": {"SiClCH3*": "Si to 1 Si and 2 Ti; Cl to 1 Ti", "CH3*": "C to 1 Si and 2 Ti; H to 1 Ti", "SiCl*": "Si to 1 Si and 2 Ti; Cl to 1 Ti"}, "along_the_path": {"before": {"eV_against_the_top_on_the_structures_mesh": -1.06, "parting_C1–Si5_Å": 1.91, "bonded": "Si to 1 Si and 3 Ti; Cl to 1 Ti"}, "top": {"eV_against_the_top_on_the_structures_mesh": 0.0, "parting_C1–Si5_Å": 3.09, "bonded": "C to 1 Ti; Si to 1 Si and 2 Ti; Cl to 1 Ti"}, "after": {"eV_against_the_top_on_the_structures_mesh": -0.2, "parting_C1–Si5_Å": 4.25, "bonded": "C to 1 Ti; Si to 1 Si and 2 Ti; Cl to 1 Ti"}}, "at_the_top": {"bonds_to_the_slab_Å": {"C1–Ti(s)": [2.15], "Si5–Ti(s)": [2.47, 2.91], "Si5–Si(s)": [2.88], "Cl6–Ti(s)": [2.5]}, "own_bonds_Å": {"C1–H2": 1.1, "C1–H3": 1.1, "C1–H4": 1.13, "Si5–Cl6": 2.21}, "bader_charge_e": -0.79, "bader_charges_e": {"C1": -0.45, "H2": 0.01, "H3": 0.01, "H4": -0.03, "Si5": 0.39, "Cl6": -0.71}, "work_function_eV": {"clean": 4.59, "with_it": 4.62}, "d_band_centre_of_the_bonded_atoms_when_clean_eV": 1.03, "largest_move_of_a_slab_atom_Å": 0.32, "wavenumbers_cm-1": "99i 85 111 118 136 155 200 208 318 381 441 522 1093 1311 1380 2735 2977 3036", "structure_Å": "C1 0.00 0.00 2.04; H2 0.81 0.47 2.61; H3 -0.43 -0.83 2.61; H4 -0.82 0.76 1.92; Si5 2.39 -1.87 1.45; Cl6 1.78 -3.88 2.16; Ti(s) 0.02 0.18 -0.10; Si(s) 0.61 -2.34 -0.76; Ti(s) 2.92 -1.14 -0.85; Ti(s) 2.25 -4.21 -0.27"}}, "run_times": ["a search for a fragment's poses with the learned potential PET-MAD (70 atoms): 298 s on 16 vCPUs (AMD EPYC).", "a search for a step's saddles with the learned potential PET-MAD (70 atoms): 1,112 s on 16 vCPUs (Intel Xeon).", "rev-vdW-DF2 search for a saddle and its ends in our DFT code, with the learned potential PET-MAD choosing the steps, 2 runs (70 atoms): 510 to 688 s each on 16 vCPUs (AMD EPYC, Intel Xeon).", "rev-vdW-DF2 relaxation of a slab in our DFT code (64 atoms): 52 s on 16 vCPUs (Intel Xeon).", "rev-vdW-DF2 single point on a slab in our DFT code, with a search for lower electronic states, 3 runs (64 to 70 atoms): 60 to 269 s each on 16 vCPUs (AMD EPYC, Intel Xeon).", "r²SCAN+rVV10 single point on a slab in our DFT code, with a search for lower electronic states, 2 runs (64 to 70 atoms): 120 to 346 s each on 16 vCPUs (AMD EPYC, Intel Xeon).", "optB88-vdW single point on a slab in our DFT code, with a search for lower electronic states, 2 runs (64 to 70 atoms): 49 to 72 s each on 16 vCPUs (Intel Xeon).", "RPBE single point on a slab in our DFT code, with a search for lower electronic states, 2 runs (64 to 70 atoms): 30 to 32 s each on 16 vCPUs (AMD EPYC, Intel Xeon).", "searches for saddles and their ends with a learned potential, and not DFT (70 atoms): 20 s on one shared H100.", "rev-vdW-DF2 force constants of an adsorbate by finite differences in our DFT code (70 atoms): 434 s on 16 vCPUs (AMD EPYC)."]}